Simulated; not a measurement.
{"formula": "K2Ni(CO3)(PO4)", "space_group": "P2_1/m", "property": "altermagnetism and spin splitting", "method": {"name": "r²SCAN+U (U = 2.4 eV on Ni)", "program": "dft", "known_error": "Its classing of a given order agreed with a second analysis for all 137 antiferromagnets in our tests, so it is as sure as the calculated order and structure."}, "notes": ["In the calculated order, spins are opposed in half of the Ni–Ni pairs at 4.99 Å and in half at 5.24 Å. The real crystal's pattern can be another.", "The remaining notes are on the crystal's structure and ground state.", "In our tests on oxides, the gap in r²SCAN with a U missed measured ones by 0.5 eV on average, and was about as often too wide as too narrow.", "r²SCAN+U can choose the wrong magnetic order, or give one to a crystal that really has none."], "structure": {"cell": {"a": 5.317, "b": 6.919, "c": 9.46, "beta": 91.72}, "sites": [["K", "4f", 0.2542, 0.0312, 0.2456], ["Ni", "2e", 0.2199, 0.25, 0.8588], ["C", "2e", 0.2628, 0.25, 0.6087], ["P", "2e", 0.7226, 0.25, 0.0708], ["O", "2e", 0.0501, 0.25, 0.6726], ["O", "2e", 0.2858, 0.25, 0.4798], ["O", "2e", 0.4363, 0.25, 0.0239], ["O", "2e", 0.4499, 0.25, 0.7008], ["O", "2e", 0.8828, 0.25, 0.9371], ["O", "4f", 0.2288, 0.5675, 0.8401]], "relaxed_in": "r²SCAN+U (U = 2.4 eV on Ni)", "starting_structure": "a calculated one from the Materials Project"}, "values": {"is_altermagnet": false, "largest_spin_moment_within_a_sphere_μB": 1.3}, "ground_state": {"method": "r²SCAN+U", "program": "dft", "energy_above_hull_meV_per_atom": 62, "magnetic_order": "antiferromagnetic"}, "notes_on_the_results": {"notes": ["It isn't an altermagnet, since a translation takes one spin's atoms to the other's, which makes the two spins' bands the same at every k-point. None of the orders that were searched is one."]}}